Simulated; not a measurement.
{"material": "amorphous SiO₂/largely crystalline HfO₂ with an oxide layer of Ho, at 3.6×10¹⁴ cations/cm²", "family": "thinner and thicker dipole layers between amorphous silica and largely crystalline hafnia", "design": {"dopant": "Ho", "codopant": null, "share": 50, "cations": 4}, "added_cations_1e14_per_cm2": {"Ho": 3.63}, "method": "Learned potentials made this structure. NEP89 quenched the two films, and PET-MAD relaxed them, and then, with every mass set to 25 u, melted the middle of the stack at 5000 K, held it at 3200 K for 4.5 ps, cooled it to 1400 K in 9 ps and then to 100 K, and relaxed it. r²SCAN in our DFT code at 500 eV (PAW, Γ point, dipole correction) then relaxed it for up to 12 steps, towards 0.12 eV/Å. Atoms tagged 0 stayed where the potentials put them, and those tagged 2 moved as one body. The undoped stacks' and crystalline oxides' values were calculated beforehand in our DFT code, with the same PAW files. A threshold shift is the vacuum step of a blank, which is the same stack with a layer of HfO₂, less this stack's. The learned potential is poor for open 4f shells, so it melted Y in place of Ho, and only the DFT relaxation tells the two apart. There Ho is trivalent, with its 4f electrons held in the core, so their levels are left out of the gap. The blank's layer has as many cations as this one. What HSE06 adds to the blank is taken from a blank with eight. No cell was tested for whether bonds still join the silica to the hafnia.", "check_against_measurements": "At this dose the method failed its check. With La, Al and Y, mean shifts from the blank were 0.165 V off, where predicting no shift gives 0.166, though the three came out in the measured order. From the stack with no layer, which wasn't the check's zero, they were 0.05 V off. The measured values were interpolated or scaled from other doses, and the other elements and quantities are unchecked at this one. No measured shift was compared for Ho.", "limits": "There is no silicon channel, gate metal or fixed charge, and the layer was put at the interface by hand. The potentials have no explicit long-range electrostatics. PET-MAD's energies favour large dipoles more than r²SCAN's do, so it probably exaggerates differences between layers. The slab's free faces can set its gap. The melt's height is fixed by an assumed volume for each oxide, which the added thickness mostly repeats.", "note": "This is one small glass. Its step scatters from glass to glass by 0.6 to 1.2 V, depending on the layer, so only the mean of many is a prediction. A state's shares are as our DFT code divides it among the atoms, and another division would give other shares.", "caution": "Some of these results are doubtful; see the notes after them.", "zero_of_the_shifts": "The blank only adds HfO₂ to HfO₂, which should shift nothing, yet its vacuum step lies 0.21 ± 0.05 V from that of the stack with no layer, for an unknown cause. So the zero of these shifts is unsure by about that much, and those from the blank were mostly more negative than the measured ones. This layer's mean shift is negative from the blank and positive from the stack with no layer, so the calculation doesn't show which way it moves a threshold.", "threshold_shift_of_all_cells_V": {"mean": -0.063, "standard_error": 0.062, "cells": 128, "mean_from_the_stack_with_no_layer": 0.15}, "r2SCAN": {"vacuum_step_hafnia_less_silica_eV": -1.939, "slab_gap_eV": 3.331, "highest_filled_state_shares": {"O": 0.95, "Si": 0.03, "Hf": 0.0, "Ho": 0.01}, "lowest_empty_state_shares": {"O": 0.44, "Si": 0.0, "Hf": 0.51, "Ho": 0.05}, "threshold_shift_V": 0.324, "largest_force_left_eV_per_angstrom": 0.381, "dopants": {"Ho": {"effective_coordination_number": 5.17, "oxygen_bond_angstrom": 2.237, "share_of_its_oxygens_on_Si": 0.5, "share_of_its_oxygens_on_Hf": 0.75}}, "Si_O_Si_bridges": 38, "oxygens_on_one_Si": 20, "O_O_bonds": 0}, "structure_from_the_learned_potentials": {"cell_angstrom": [10.5, 10.5, 28.0], "elements": "O O Si O O O O Si O O O Si O O O Si O Si Si O O O O O O O Si O Si Si O O O Si O O Si O Si O Si O O O O Si O O Si O Si O O O O Si O O Si O O Si Si O O Si Si O Si Si O O O O Hf O O O O O O O O O Hf Hf O Hf Hf O O Hf O Hf O O O Hf O Hf Hf O O O O O O Hf Hf O O O Hf Hf O O Hf O Hf O O Hf O O O Hf O O O O Hf Hf O Hf O O O Hf O O O O Hf Hf O O O O Ho Ho O Ho Ho O", "tags": "1000100110000110010010110010011010101111100110011111001110000100111100112212111222122212111221121121212122212211121212112222122111122211211121211111111111", "positions_angstrom": [[8.654, 7.55, 10.109], [10.329, 9.98, 5.528], [3.38, 1.358, 6.231], [6.757, 5.049, 8.425], [0.452, 9.513, 10.241], [6.169, 8.656, 5.728], [4.841, 9.188, 7.91], [5.067, 9.708, 9.434], [0.558, 7.079, 15.341], [3.032, 5.545, 5.303], [8.821, 7.913, 5.604], [7.364, 7.682, 6.271], [7.902, 3.769, 6.456], [0.134, 6.443, 11.555], [3.117, 2.371, 10.556], [0.332, 0.782, 6.346], [10.494, 8.426, 7.636], [2.813, 3.15, 11.991], [10.331, 9.633, 8.725], [9.469, 2.91, 8.452], [0.935, 4.573, 9.267], [4.723, 3.605, 9.052], [4.318, 5.957, 9.752], [6.495, 9.141, 9.936], [10.488, 4.592, 6.748], [1.016, 7.548, 5.337], [10.009, 3.657, 9.764], [3.54, 8.05, 5.965], [9.413, 3.357, 6.891], [4.148, 8.791, 12.053], [2.124, 0.204, 14.88], [0.295, 0.471, 7.95], [9.04, 4.93, 10.043], [10.304, 8.426, 6.006], [8.235, 6.217, 12.269], [1.853, 0.997, 5.91], [10.482, 9.769, 11.823], [3.574, 7.248, 12.331], [7.039, 1.285, 15.164], [8.028, 3.742, 12.942], [2.224, 0.512, 13.317], [9.912, 2.078, 6.024], [6.963, 6.157, 5.968], [6.377, 4.78, 11.007], [10.014, 2.586, 10.898], [3.625, 4.202, 6.069], [1.872, 6.428, 7.468], [0.468, 8.603, 12.836], [7.811, 8.592, 9.226], [5.067, 0.827, 9.66], [5.546, 4.922, 9.592], [6.332, 2.24, 18.286], [3.558, 1.579, 7.838], [3.666, 2.724, 5.379], [2.843, 2.009, 13.134], [4.119, 2.122, 9.279], [3.773, 4.468, 12.246], [4.324, 0.111, 5.764], [2.386, 6.914, 5.984], [5.187, 4.408, 6.436], [7.48, 7.823, 7.871], [9.175, 6.264, 10.894], [4.714, 9.126, 6.309], [2.556, 3.998, 7.292], [0.754, 0.594, 12.51], [1.002, 5.494, 15.217], [7.094, 4.935, 12.477], [3.148, 9.888, 12.658], [6.7, 4.818, 6.813], [1.29, 4.928, 7.704], [1.415, 3.952, 11.956], [8.74, 9.856, 8.915], [6.392, 5.736, 22.633], [1.142, 8.49, 20.872], [9.766, 3.239, 16.639], [1.134, 5.762, 20.681], [10.287, 1.768, 17.794], [8.868, 9.858, 11.947], [8.071, 2.033, 16.27], [4.646, 8.492, 20.861], [4.645, 0.517, 20.676], [6.393, 0.486, 22.628], [4.413, 9.855, 17.105], [2.89, 5.738, 22.627], [9.895, 9.61, 21.17], [8.141, 1.773, 22.265], [2.904, 4.565, 19.072], [8.141, 7.022, 22.263], [1.178, 5.527, 18.574], [8.162, 4.606, 16.872], [0.772, 4.746, 16.678], [4.642, 1.775, 22.259], [4.641, 3.241, 20.87], [1.34, 0.932, 16.563], [6.414, 4.982, 18.917], [9.892, 8.175, 22.697], [9.786, 9.69, 19.096], [9.888, 8.635, 17.502], [6.39, 8.177, 22.684], [4.504, 5.764, 18.413], [4.642, 7.027, 22.254], [8.419, 8.183, 14.239], [6.39, 2.927, 22.694], [8.437, 9.863, 16.919], [1.138, 3.238, 20.87], [9.889, 5.733, 22.633], [8.148, 8.487, 20.872], [7.426, 9.609, 13.322], [9.887, 4.357, 21.163], [9.889, 2.925, 22.69], [3.931, 7.557, 15.05], [9.879, 4.422, 18.96], [8.301, 5.81, 18.533], [2.889, 4.358, 21.163], [0.274, 2.31, 15.24], [2.896, 8.177, 22.684], [3.216, 8.352, 16.651], [9.896, 0.484, 22.642], [6.38, 3.565, 16.837], [10.174, 6.906, 18.492], [2.89, 2.926, 22.69], [2.895, 9.609, 21.159], [8.148, 0.511, 20.685], [4.643, 5.762, 20.677], [1.28, 9.393, 17.045], [1.14, 1.773, 22.262], [2.897, 0.485, 22.626], [6.513, 10.212, 15.355], [2.746, 1.66, 17.583], [7.86, 7.497, 17.576], [4.13, 5.968, 13.838], [6.392, 4.358, 21.164], [8.139, 3.234, 20.87], [1.139, 7.024, 22.261], [4.782, 4.703, 16.796], [5.649, 8.995, 12.63], [8.14, 5.761, 20.681], [9.921, 7.103, 13.565], [2.478, 5.224, 14.685], [5.073, 7.499, 17.587], [1.138, 0.515, 20.681], [7.828, 1.066, 13.772], [6.399, 9.61, 21.159], [6.469, 8.992, 17.137], [6.04, 5.472, 13.599], [2.592, 6.857, 17.902], [10.315, 5.015, 14.193], [6.458, 9.948, 18.871], [10.026, 2.926, 12.99], [8.318, 0.864, 18.497], [5.822, 2.338, 15.344], [2.445, 5.799, 10.899], [4.57, 1.045, 18.464], [4.008, 9.002, 10.437]]}, "structure_after_r2SCAN": {"cell_angstrom": [10.5, 10.5, 28.0], "elements": "O O Si O O O O Si O O O Si O O O Si O Si Si O O O O O O O Si O Si Si O O O Si O O Si O Si O Si O O O O Si O O Si O Si O O O O Si O O Si O O Si Si O O Si Si O Si Si O O O O Hf O O O O O O O O O Hf Hf O Hf Hf O O Hf O Hf O O O Hf O Hf Hf O O O O O O Hf Hf O O O Hf Hf O O Hf O Hf O O Hf O O O Hf O O O O Hf Hf O Hf O O O Hf O O O O Hf Hf O O O O Ho Ho O Ho Ho O", "tags": "1000100110000110010010110010011010101111100110011111001110000100111100112212111222122212111221121121212122212211121212112222122111122211211121211111111111", "positions_angstrom": [[8.653, 7.457, 10.026], [10.329, 9.98, 5.528], [3.38, 1.358, 6.231], [6.757, 5.049, 8.425], [0.564, 9.457, 10.172], [6.169, 8.656, 5.728], [4.841, 9.188, 7.91], [5.085, 9.693, 9.431], [0.853, 7.072, 15.02], [3.032, 5.545, 5.303], [8.821, 7.913, 5.604], [7.364, 7.682, 6.271], [7.902, 3.769, 6.456], [0.17, 6.473, 11.455], [3.146, 2.315, 10.554], [0.332, 0.782, 6.346], [10.494, 8.426, 7.636], [2.881, 3.093, 11.99], [10.331, 9.633, 8.725], [9.469, 2.91, 8.452], [0.947, 4.555, 9.262], [4.723, 3.605, 9.052], [4.331, 5.957, 9.723], [6.522, 9.142, 9.939], [10.488, 4.592, 6.748], [1.016, 7.548, 5.337], [10.081, 3.594, 9.751], [3.54, 8.05, 5.965], [9.413, 3.357, 6.891], [4.248, 8.643, 12.036], [2.081, 0.01, 14.79], [0.295, 0.471, 7.95], [9.07, 4.806, 10.159], [10.304, 8.426, 6.006], [8.266, 6.256, 12.253], [1.853, 0.997, 5.91], [10.673, 9.675, 11.755], [3.644, 7.126, 12.3], [6.88, 1.383, 14.647], [8.078, 3.724, 12.856], [2.341, 0.423, 13.242], [9.912, 2.078, 6.024], [6.963, 6.157, 5.968], [6.395, 4.831, 11.0], [10.165, 2.45, 10.812], [3.625, 4.202, 6.069], [1.872, 6.428, 7.468], [0.784, 8.56, 12.761], [7.823, 8.568, 9.224], [5.095, 0.813, 9.639], [5.555, 4.923, 9.584], [5.955, 2.408, 17.579], [3.558, 1.579, 7.838], [3.666, 2.724, 5.379], [2.908, 1.944, 13.144], [4.14, 2.105, 9.27], [3.868, 4.393, 12.21], [4.324, 0.111, 5.764], [2.386, 6.914, 5.984], [5.187, 4.408, 6.436], [7.48, 7.823, 7.871], [9.194, 6.224, 10.857], [4.714, 9.126, 6.309], [2.556, 3.998, 7.292], [0.9, 0.524, 12.397], [1.042, 5.435, 14.914], [7.147, 4.939, 12.445], [3.384, 9.838, 12.703], [6.7, 4.818, 6.813], [1.29, 4.928, 7.704], [1.485, 3.908, 11.939], [8.758, 9.845, 8.982], [6.03, 5.87, 22.095], [0.78, 8.624, 20.335], [9.524, 3.404, 16.335], [0.771, 5.896, 20.143], [9.937, 1.879, 17.462], [9.058, 9.543, 11.944], [7.847, 2.206, 15.778], [4.284, 8.626, 20.323], [4.282, 0.65, 20.138], [6.03, 0.62, 22.091], [3.998, 9.947, 16.688], [2.527, 5.871, 22.089], [9.532, 9.744, 20.632], [7.778, 1.907, 21.728], [2.576, 4.743, 18.542], [7.778, 7.156, 21.725], [0.878, 5.799, 18.081], [7.908, 4.762, 16.347], [0.657, 4.738, 16.348], [4.28, 1.908, 21.722], [4.278, 3.374, 20.332], [0.996, 1.017, 16.302], [6.057, 5.06, 18.371], [9.529, 8.308, 22.16], [9.334, 9.807, 18.574], [9.348, 8.776, 16.946], [6.027, 8.311, 22.147], [4.202, 5.898, 17.857], [4.279, 7.16, 21.716], [8.651, 8.3, 14.387], [6.027, 3.061, 22.156], [7.948, 10.081, 16.466], [0.775, 3.371, 20.332], [9.527, 5.866, 22.095], [7.786, 8.62, 20.335], [7.502, 9.5, 13.227], [9.525, 4.49, 20.625], [9.526, 3.059, 22.153], [3.857, 7.591, 14.835], [9.531, 4.555, 18.413], [7.932, 5.951, 18.006], [2.526, 4.492, 20.625], [0.138, 2.373, 14.992], [2.533, 8.31, 22.146], [2.694, 8.58, 16.034], [9.533, 0.618, 22.104], [6.152, 3.729, 16.123], [9.772, 7.038, 17.904], [2.527, 3.06, 22.152], [2.532, 9.743, 20.621], [7.785, 0.645, 20.147], [4.281, 5.896, 20.14], [0.752, 9.49, 16.636], [0.778, 1.907, 21.724], [2.534, 0.619, 22.089], [6.193, 10.363, 14.868], [2.402, 1.776, 17.281], [7.444, 7.646, 17.09], [4.206, 5.836, 13.914], [6.03, 4.492, 20.626], [7.776, 3.367, 20.332], [0.776, 7.158, 21.724], [4.636, 5.06, 16.019], [5.789, 8.722, 12.558], [7.777, 5.895, 20.143], [10.028, 7.19, 13.411], [2.463, 5.004, 14.41], [4.793, 7.661, 17.388], [0.775, 0.649, 20.143], [7.842, 0.987, 13.41], [6.036, 9.743, 20.621], [6.003, 9.127, 16.698], [6.149, 5.392, 13.651], [2.282, 7.071, 17.406], [10.277, 5.093, 13.95], [6.064, 10.137, 18.405], [10.076, 2.953, 12.843], [7.925, 1.026, 18.001], [5.694, 2.492, 14.624], [2.544, 5.753, 10.913], [4.275, 1.176, 17.985], [4.058, 8.954, 10.442]]}, "notes_on_the_results": {"known_limit": "Where our DFT code holds a lanthanide's 4f shell in the core, it uses pslibrary's PAW files with an added f projector. That projector was set by agreement with VASP, so a repeat in VASP isn't wholly independent. "}, "run_times": ["melt and quench of 2 cells with the learned potential PET-MAD, 64 runs (154 atoms): 1,901 to 5,498 s each on 4 vCPUs (AMD EPYC, Intel Xeon).", "r²SCAN relaxation in our DFT code, 128 runs (154 atoms): 103 to 530 s each on 16 vCPUs (AMD EPYC, Intel Xeon).", "HSE06 single point in our DFT code, 4 runs (154 atoms): 610 to 1,066 s each on 16 vCPUs (AMD EPYC, Intel Xeon)."]}